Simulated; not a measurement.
{"step": "Al(acac)Cl2* → Al(acac)Cl* + Cl*", "abbreviations": {"acac": "acetylacetonate, C5H7O2"}, "face": "Ni₂Al₃(10-11)", "about": "Part of a network of reactions for the thermal atomic layer deposition of Ni2Al3 on itself. The slab was cut from the crystal at rev-vdW-DF2's lattice (a = 4.023, c = 4.895 Å), and is 8.5 Å thick, with its lowest 56% of atoms held and Al outermost. In rev-vdW-DF2 it had the lowest surface energy of 27 endings of 9 low-index faces that aren't polar, each in its smallest cell, at chemical potentials midway between those of the film's equilibria with its two neighbouring solids. In rev-vdW-DF2's tests of this slab with Cl, CO and an adatom, a finer k-mesh than the energies' moved an energy of adsorption by up to 0.01 eV (0.9%), a wider cell (where the site was the same) by 0.01 eV (0.9%), and more held layers by 0.04 eV (2.9%), where the percentages are of those energies' mean size.", "method": "Plane-wave PAW DFT in our DFT code. rev-vdW-DF2 made the structures and vibrations, from starts that learned potentials proposed, and r²SCAN+rVV10, optB88-vdW and RPBE are single points on those structures. optB88-vdW is close kin to rev-vdW-DF2, so their agreement shows little, and RPBE has no dispersion, so it binds large fragments too weakly. A star marks what is adsorbed. Each fragment is alone in its cell on a clean face, where a film that grows is crowded and rough. Energies are electronic, with no zero-point energy unless they say so. The slab is Al96Ni48, with its lowest 80 atoms held, in a cell of 1.93 nm² by 25 Å, with a dipole correction. Its k-mesh is 2×2 shifted for structures and 3×3 for energies, which are extrapolated from a Gaussian smearing of 0.2 eV. Each energy had a search for lower electronic states. rev-vdW-DF2's also tested for a magnet, and the other methods have spin only where it found one. Wavenumbers are with the slab held still, so by the reduced mass the stretch of a bond to one of its atoms is too low, by up to about half where that atom is much the lighter. Reactants and products are each at their lowest found, and apart, from runs that aren't among those timed here. Free molecules and solids were relaxed in rev-vdW-DF2 too, in cells and meshes of their own, and each method has one cutoff for them and the slab. Atoms count as bonded within 1.22 times the sum of their covalent radii plus 0.1 Å, and hollows of different stacking aren't told apart.", "search": "The learned potential PET-MAD began 18 scans and 40 guesses with the bonds half made, and refined the lowest, which it also tried at 24 other places. Another learned potential climbed from 32 copies of the lowest tops. DFT tried 4 of the lowest paths, and a lower one may exist. Moves between sites and conformers are taken to be faster than the step. One calculator jumped between all these structures, which is the likely cause of any warning on its trajectory's energy.", "known_errors": ["Against 15 barriers of small molecules on Ru, Rh, Ir and NiAl, derived from measurements (three are those of functionals that match molecular beams, one of them RPBE), the mean absolute error was 0.41 eV (46% of the mean size) in rev-vdW-DF2, 0.50 (55%) in r²SCAN+rVV10, 0.35 (39%) in optB88-vdW and 0.16 (18%) in RPBE. On average rev-vdW-DF2 put the 7 from the gas 0.56 eV (77%) too low, the 5 splittings on the surface 0.29 eV (31%) too low and the 3 recombinations 0.28 eV (22%) too high. In rev-vdW-DF2, 29 differences between them of over 0.2 eV (0.87 on average) were 58% off, and 86% had the right sign. So rev-vdW-DF2 missed our pass mark (0.2 eV and 25%, with differences under 50% off and 85% right in sign). RPBE met it. Trends between faces are barely tested. No measured case had a halogen, a precursor or a large ligand, or was on Mo or a silicide.", "In all 26 whole reactions that were checked against tabulated enthalpies (of metal halides, carbonyls and RuO₄), all four methods put the way from the gaseous precursor to the film too far uphill, by a mean 1.6 to 1.9 eV a molecule (47% to 57% of the mean size). Their spread doesn't show this error, and how it's shared among the steps is unknown.", "A random 162 steps were searched again on PET-MAD alone, about three times as hard and from another seed. In rev-vdW-DF2 its top was over 0.1 eV lower (about 14% of a typical barrier) in 24, and that much higher in 11. Only 10 of the lower ones were converged saddles that lead to the products, and those were at most 0.5 eV lower.", "As a test of the program alone, VASP made r²SCAN+rVV10 single points on the same structures for 1099 steps of smaller fragments without spin. Its barriers differed from our DFT code's by a mean 0.004 eV (0.6% of their mean size), and by at most 0.03."], "outcome": "The top is a saddle that was converged on DFT's forces, with a negative curvature along its mode. DFT relaxations from its two sides gave the structures before and after it. Those could stop at 0.05 eV/Å, so either may be a shelf and no true minimum.", "top_above_the_reactants_eV": {"rev-vdW-DF2": 0.1, "r²SCAN+rVV10": 0.15, "optB88-vdW": 0.1, "RPBE": 0.07, "range": "0.08 eV, 76% of their mean size (0.05 eV without RPBE)"}, "top_above_the_free_molecule_eV": {"rev-vdW-DF2": -2.74, "r²SCAN+rVV10": -2.91, "optB88-vdW": -2.86, "RPBE": -0.95, "range": "1.96 eV, 83% of their mean size (0.17 eV without RPBE)", "signs": "agree"}, "reaction_energy_eV": {"rev-vdW-DF2": -0.27, "r²SCAN+rVV10": -0.18, "optB88-vdW": -0.32, "RPBE": -0.45, "range": "0.27 eV, 89% of their mean size (0.14 eV without RPBE)", "signs": "agree"}, "rates": {"about": "By transition-state theory, at kT/h over the highest in free energy of the top and the two sides, with no tunnelling, diffusion or count of equivalent paths. Where two fragments meet, a constant is per site, and is to be multiplied by both coverages. The adsorbate's atoms vibrate harmonically on a rigid slab, with imaginary modes and those under 50 cm⁻¹ raised to that, which understates the entropy of what is loosely bound.", "°C": [200, 300, 400], "forward": {"rev-vdW-DF2_zero_point_change_to_the_top_eV": -0.01, "rev-vdW-DF2_prefactor_over_the_top_at_300_°C_per_s": "3.7e+12", "log10_rate_constant_per_s": {"rev-vdW-DF2": [11.5, 11.7, 11.9], "r²SCAN+rVV10": [11.0, 11.3, 11.5], "optB88-vdW": [11.6, 11.8, 11.9], "RPBE": [11.9, 12.0, 12.1], "range": [0.9, 0.7, 0.6], "range_without_RPBE": [0.6, 0.5, 0.4]}}, "backward": {"rev-vdW-DF2_zero_point_change_to_the_top_eV": -0.01, "rev-vdW-DF2_prefactor_over_the_top_at_300_°C_per_s": "2.6e+12", "log10_rate_constant_per_s": {"rev-vdW-DF2": [8.6, 9.3, 9.7], "r²SCAN+rVV10": [9.0, 9.6, 10.0], "optB88-vdW": [8.1, 8.9, 9.4], "RPBE": [7.0, 8.0, 8.6], "range": [2.0, 1.6, 1.4], "range_without_RPBE": [0.9, 0.7, 0.6]}}, "from_the_gas": {"about": "Of an ideal gas that is trapped at every collision, and then either leaves or takes this step, on 15 sites a nm².", "collisions_per_site_and_s_at_10_Pa": [5800.0, 5200.0, 4800.0], "log10_chance_per_collision": {"rev-vdW-DF2": [0.0, 0.0, 0.0], "r²SCAN+rVV10": [0.0, 0.0, 0.0], "optB88-vdW": [0.0, 0.0, 0.0], "RPBE": [0.0, 0.0, -0.3], "range": [0.0, 0.0, 0.3], "range_without_RPBE": [0.0, 0.0, 0.0]}}}, "in_rev-vdW-DF2": {"apart": {"Al(acac)Cl2*": "Al to 3 Al; O to 1 Al (×2); C to 1 Al; Cl to 1 Al", "Al(acac)Cl*": "Al to 2 Al; C to 1 Al; O to 1 Al (×2)", "Cl*": "Cl to 2 Al"}, "along_the_path": {"before": {"eV_against_the_top_on_the_structures_mesh": -0.1, "parting_Al1–Cl16_Å": 2.52, "bonded": "Al to 3 Al; C to 1 Al; O to 1 Al (×2); Cl to 1 Al"}, "top": {"eV_against_the_top_on_the_structures_mesh": 0.0, "parting_Al1–Cl16_Å": 3.22, "bonded": "Al to 3 Al; C to 1 Al; O to 1 Al (×2); Cl to 1 Al"}, "after": {"eV_against_the_top_on_the_structures_mesh": -0.04, "parting_Al1–Cl16_Å": 3.57, "bonded": "Al to 4 Al; C to 1 Al; O to 1 Al (×2); Cl to 2 Al"}}, "at_the_top": {"bonds_to_the_slab_Å": {"Al1–Al(s)": [2.8, 2.9, 2.92], "C6–Al(s)": [2.17], "O7–Al(s)": [1.9], "O15–Al(s)": [1.89], "Cl16–Al(s)": [2.28]}, "own_bonds_Å": {"C2–C6": 1.52, "Al1–O7": 1.85, "C6–O7": 1.49, "C6–C8": 1.47, "C8–C10": 1.37, "C10–C11": 1.49, "Al1–O15": 1.89, "C10–O15": 1.41, "Al1–Cl17": 2.12}, "bader_charge_e": -2.54, "bader_charges_e": {"Al1": 1.67, "C2": 0.04, "C6": -0.09, "O7": -1.43, "C8": -0.09, "C10": 0.33, "C11": 0.04, "O15": -1.45, "Cl16": -0.84, "Cl17": -0.81}, "work_function_eV": {"clean": 3.88, "with_it": 4.09}, "largest_move_of_a_slab_atom_Å": 0.36, "wavenumbers_cm-1": "45i 53 69 81 87 101 113 145 160 192 209 234 245 257 266 278 322 357 375 421 469 501 527 545 570 695 731 832 852 922 991 1002 1012 1046 1141 1170 1277 1349 1358 1404 1415 1425 1438 1566 2912 2913 2961 2979 2995 3029 3056", "structure_Å": "Al1 0.00 0.00 2.21; C2 2.54 2.83 3.10; H3 3.59 3.07 3.33; H4 2.06 3.75 2.74; H5 2.04 2.53 4.04; C6 2.45 1.74 2.05; O7 1.01 1.50 1.78; C8 3.15 0.52 2.46; H9 4.11 0.68 2.96; C10 2.74 -0.79 2.40; C11 3.37 -1.91 3.14; H12 3.40 -2.84 2.54; H13 2.77 -2.13 4.04; H14 4.40 -1.67 3.46; O15 1.48 -1.12 1.87; Cl16 -2.40 2.14 2.23; Cl17 -0.39 -0.19 4.30; Al(s) 0.67 1.69 -0.07; Al(s) -1.40 -1.42 0.11; Al(s) 1.29 -1.10 -0.01; Al(s) 3.32 2.29 0.14; Al(s) -2.09 1.23 0.16"}}, "notes": ["Whatever has over nine atoms other than H is in a wider cell than the rest. Each energy is taken against its own cell's clean slab.", "No barrier was sought between the gas and its adsorbed state."], "run_times": ["a search for a fragment's poses with the learned potential PET-MAD (161 atoms): 2,218 s on 16 vCPUs (Intel Xeon).", "a search for a step's saddles with the learned potential PET-MAD (161 atoms): 1,698 s on 16 vCPUs (Intel Xeon).", "rev-vdW-DF2 search for a saddle and its ends in our DFT code, with the learned potential PET-MAD choosing the steps, 5 runs (161 atoms): 391 to 2,027 s each on 16 vCPUs (AMD EPYC, Intel Xeon).", "rev-vdW-DF2 relaxation of a slab in our DFT code (144 atoms): 128 s on 16 vCPUs (Intel Xeon).", "rev-vdW-DF2 single point on a slab in our DFT code, with a search for lower electronic states, 3 runs (144 to 161 atoms): 90 to 1,657 s each on 16 vCPUs (Intel Xeon).", "r²SCAN+rVV10 single point on a slab in our DFT code, with a search for lower electronic states, 2 runs (144 to 161 atoms): 273 to 366 s each on 16 vCPUs (AMD EPYC, Intel Xeon).", "optB88-vdW single point on a slab in our DFT code, with a search for lower electronic states, 2 runs (144 to 161 atoms): 156 to 227 s each on 16 vCPUs (Intel Xeon).", "RPBE single point on a slab in our DFT code, with a search for lower electronic states, 2 runs (144 to 161 atoms): 75 to 222 s each on 16 vCPUs (AMD EPYC, Intel Xeon).", "searches for saddles and their ends with a learned potential, and not DFT (161 atoms): 14 s on one shared H100.", "rev-vdW-DF2 force constants of an adsorbate by finite differences in our DFT code, 3 runs (161 atoms): 815 to 1,629 s each on 16 vCPUs (AMD EPYC, Intel Xeon)."]}